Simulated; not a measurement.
{"formula": "BaAu2SbSe4", "space_group": "I222", "property": "plasma frequency and Fermi velocity", "method": {"name": "r²SCAN+rVV10", "program": "The DFT code and BoltzTraP2 26.3.1", "known_error": "In our tests on 28 metals, its plasma frequencies missed the measured ones by 13% in the median and were mostly too high, most of all in the magnets Fe and FeSn, at 1.7 and 2.6 times the measured."}, "notes": ["BoltzTraP2 interpolated the bands from 428 irreducible k-points. The sums over the Fermi surface are at 300 K, without spin–orbit coupling. The plasma frequency is Drude's, unscreened. All electrons are taken to have one mean free path λ, which isn't calculated. Correlations that make electrons heavier are left out.", "These are the figures of the magnetic order that is given, and can change much with that order."], "caution": "The crystal's structure or ground state is in some doubt; see the notes after the results.", "values": {"plasma_frequency_eV": 0.95, "rms_fermi_velocity_1e5_m_per_s": 1.78, "resistivity_times_mean_free_path_1e-16_ohm_m2": 108, "lowest_plasma_frequency_eV": 0.73, "highest_plasma_frequency_eV": 1.07, "resistivity_times_mean_free_path_along_best_axis_1e-16_ohm_m2": 85.7, "resistivity_times_mean_free_path_along_worst_axis_1e-16_ohm_m2": 191, "spin_polarisation_of_current_percent": -14}, "structure": {"cell": {"a": 6.837, "b": 8.07, "c": 8.426}, "sites": [["Ba", "2a", 0, 0, 0], ["Au", "4j", 0, 0.5, 0.1752], ["Sb", "2c", 0, 0, 0.5], ["Se", "8k", 0.2205, 0.189, 0.3133]], "relaxed_in": "r²SCAN+rVV10", "starting_structure": "a calculated one from the Alexandria database"}, "ground_state": {"method": "r²SCAN+rVV10", "program": "dft", "energy_above_hull_meV_per_atom": 120, "magnetic_order": "ferromagnetic", "kind_of_order_is_decided_in_this_method": false}, "notes_on_the_results": {"notes": ["The plasma frequency is 1.07 eV along a, 1.00 along b and 0.73 along c, with a root mean square of 0.95.", "The resistivity times λ is 85.7 × 10⁻¹⁶ Ω m² along a, 92.8 along b and 191 along c, with a harmonic mean of 108.", "The mean plasma frequency is 0.62 eV for the majority spin and 0.72 eV for the minority spin, which add in squares. In these sums the two spins have 0.19 and 0.12 states per eV and atom, with root-mean-square velocities of 1.49 and 2.15 × 10⁵ m/s. With one relaxation time, the current's spin polarisation is 14%, in favour of the minority spin.", "The remaining notes are on the crystal's structure and ground state.", "The magnetic order is undecided, since no order with opposed spins was tried. DFT often gives a metal weak moments that the real one lacks, so this one's may not be real.", "Spin–orbit coupling takes the ground state's density of states at the Fermi level from 0.32 to 0.66 per eV per atom. So large a change may come from a sharp peak, and is then unreliable."]}, "run_times": {"this_property": ["r²SCAN+rVV10 single point with band energies, 5 runs (8 atoms, 360 k-points, spin-polarised): from 29 s (bands at 64 k-points) to 94 s (bands at 428 k-points) on 16 vCPUs (AMD EPYC), summing to 5.0 min.", "BoltzTraP2, band interpolation and Boltzmann transport, 3 runs (8 atoms, 4 bands): from 3 s (64 irreducible k-points) to 3 s (428 irreducible k-points) on 4 vCPUs (AMD EPYC), summing to 9 s.", "Together these used 81 vCPU-minutes."]}}